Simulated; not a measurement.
{"material": "amorphous Ge₃₄Te₄₂Se₂₄", "family": "selector and phase-change alloys", "design": {"base": "Te", "second": "Ge", "second_percent": 34, "third": "Se", "third_percent": 24, "fourth": null, "fourth_percent": 0}, "nominal_atomic_percent": {"Ge": 34.0, "Se": 24.0, "Te": 42.0}, "method": "One cell of this glass, which learned potentials quenched from the melt and DFT then relaxed. One cell's values scatter about the glass's. The melts were cooled under a load, which was chosen to bring six trial glasses near their measured densities. So fast a quench leaves more disorder than a real glass has, and the composition may really crystallise or unmix. VASP then calculated the cells in r²SCAN+rVV10 at one k-point, without spin. A cell counts as relaxed if no force is over 0.15 eV/Å. A learned potential proposes how the ions follow a strain or a field, and directions in which it slides are pinned. That can leave one cell's modulus a fifth too high. The moduli are Voigt's averages, an upper bound. Neighbours are counted within 0.4 Å of the sum of their covalent radii but not across four-membered rings, and their means are over the atoms. The mean bond length averages each kind of bond's median. The formation energy is from the elements' crystals and molecules, whose runs had their own cutoff and k-meshes, with no correction. The electrons' responses are plain r²SCAN's. The spectrum is of independent electrons on a finer mesh, with the empty bands raised by HSE06's shift. Tauc's line is fitted where α is 100,000 to 400,000 per cm. The index is at 1550 nm, from that spectrum alone. The index leaves out the defects' absorption, below the Tauc gap or under 0.25 eV in r²SCAN. A nearly gapless cell's index can be a fifth from the others'.", "check_against_measurements": {"summary": "Against measurements on chalcogenide films and glasses, this method's mean error, and its root-mean-square error in a change, were: density 3% low and 4% (32 cases, and 1 with no value); Young's modulus 14% low and 20% (32 cases); index 7% high and 11% (18 cases); dielectric constant κ 4% high and 24% (8 cases, and 2 with no value); Tauc gap 22% low and 29% (27 cases). Over amorphous materials of all sorts, they were 1% high and 2% for 50 bond lengths, and 1% high and 13% for 53 coordination numbers. Between like materials the Tauc gap did no better than predicting no change. There were too few cases to judge dielectric constant κ. No formation energy or thermal conductivity was compared.", "properties": {"density": {"bar": "met", "least_change_taken_as_resolved": "10%"}, "Young's modulus": {"bar": "missed, with an error in a change of 20%, against a bar of 13% and 44% for predicting no change", "least_change_taken_as_resolved": "22%"}, "refractive index": {"bar": "missed, with an error in a change of 11%, against a bar of 3.5% and 22% for predicting no change", "least_change_taken_as_resolved": "13%"}, "mean bond length": {"bar": "missed, with an error in a change of 2.7% among films, against a bar of 2% and 22% for predicting no change", "least_change_taken_as_resolved": "4%"}, "mean coordination number": {"bar": "missed, with an error in a change of 13% (15% among films), against a bar of 10% and 69% for predicting no change", "least_change_taken_as_resolved": "17%"}}, "failed": {"Tauc gap, between like materials": "an error in a change of 29%, against a bar of 9% and 24% for predicting no change"}}, "atoms_in_the_cell": {"Ge": 34, "Se": 24, "Te": 42}, "density_g_per_cm3": 5.06, "youngs_modulus_gpa": 21.794, "mean_coordination": 2.72, "mean_bond_length_angstrom": 2.556, "formation_energy_ev_per_atom": -0.037, "static_dielectric_constant": 19.974, "refractive_index": 3.691, "tauc_gap_ev": 0.702, "bulk_modulus_gpa": 16.653, "shear_modulus_gpa": 8.501, "electronic_dielectric_constant": 11.568, "hse06_gap_between_levels_at_gamma_ev": 0.826, "failures": [], "structure_from_the_learned_potential": {"cubic_cell_side_angstrom": 14.659, "positions_angstrom": {"Ge": [[10.858, 4.984, 13.356], [13.696, 11.425, 6.122], [5.517, 2.534, 4.945], [10.359, 13.814, 11.391], [10.751, 1.784, 4.414], [13.963, 11.435, 0.916], [11.486, 6.543, 8.141], [1.615, 5.733, 3.746], [1.462, 5.931, 11.915], [2.891, 10.601, 13.992], [4.773, 13.548, 1.271], [1.6, 4.534, 6.012], [4.904, 6.401, 4.723], [8.166, 8.024, 3.896], [8.966, 12.663, 8.187], [7.361, 10.336, 10.61], [14.024, 7.871, 5.523], [7.775, 2.633, 10.045], [8.144, 5.003, 5.94], [7.391, 5.744, 12.372], [1.426, 1.028, 9.405], [2.903, 1.254, 2.79], [1.37, 9.359, 7.932], [12.538, 6.718, 10.445], [10.341, 10.354, 1.941], [4.498, 8.729, 11.222], [7.26, 1.841, 12.449], [14.438, 9.344, 12.525], [7.752, 0.754, 6.346], [1.83, 13.136, 6.82], [11.935, 2.555, 1.671], [9.224, 12.956, 13.46], [13.174, 0.248, 10.432], [4.12, 3.376, 11.21]], "Se": [[6.07, 4.539, 10.388], [3.132, 14.428, 8.318], [6.914, 0.881, 4.046], [11.33, 7.212, 12.415], [0.891, 9.733, 5.36], [2.351, 4.665, 1.722], [10.525, 12.557, 0.802], [0.241, 6.424, 7.186], [6.109, 2.433, 7.208], [0.632, 0.28, 11.546], [9.663, 2.442, 2.403], [3.186, 2.036, 5.001], [13.003, 2.274, 3.79], [6.627, 8.069, 10.372], [12.185, 12.709, 10.312], [8.354, 13.915, 10.127], [1.607, 10.765, 11.995], [3.056, 4.508, 13.025], [0.488, 11.771, 8.288], [3.237, 7.527, 3.459], [8.048, 0.27, 14.152], [6.549, 7.864, 5.661], [11.268, 1.376, 11.348], [12.804, 10.673, 13.643]], "Te": [[4.508, 8.563, 13.785], [13.526, 9.092, 10.116], [9.945, 6.228, 4.378], [0.52, 7.271, 13.923], [6.15, 4.539, 3.389], [4.841, 0.967, 11.729], [14.624, 13.996, 0.753], [0.958, 2.538, 1.622], [2.749, 7.239, 10.025], [9.555, 4.621, 10.796], [9.14, 6.028, 0.492], [6.848, 12.892, 6.819], [11.266, 13.488, 7.167], [8.912, 6.282, 8.413], [1.48, 10.117, 1.462], [11.079, 7.966, 1.17], [3.703, 11.913, 5.449], [10.335, 13.877, 4.601], [3.933, 5.519, 6.895], [9.003, 10.481, 4.201], [7.892, 10.742, 13.148], [13.841, 1.147, 8.126], [6.888, 8.119, 1.582], [6.822, 12.314, 2.285], [12.683, 10.739, 3.064], [5.218, 10.114, 2.616], [4.763, 11.294, 10.182], [6.925, 3.78, 14.172], [2.488, 3.378, 9.222], [11.878, 8.789, 6.779], [10.026, 2.937, 6.685], [0.052, 13.822, 5.084], [13.907, 6.709, 3.218], [12.317, 0.551, 14.598], [14.216, 4.739, 10.542], [4.176, 10.072, 7.684], [3.94, 12.914, 13.556], [9.365, 10.23, 8.97], [2.629, 13.284, 2.849], [12.938, 4.617, 0.4], [4.91, 1.478, 1.179], [12.474, 4.566, 6.812]]}}, "structure_relaxed_by_dft": {"cubic_cell_side_angstrom": 14.722, "positions_angstrom": {"Ge": [[11.068, 4.98, 13.415], [13.733, 11.449, 6.126], [5.495, 2.482, 5.057], [10.319, 13.824, 11.42], [10.774, 1.829, 4.472], [14.059, 11.52, 0.814], [11.575, 6.594, 8.224], [1.601, 5.816, 3.81], [1.463, 5.874, 11.956], [2.953, 10.689, 14.045], [4.788, 13.588, 1.402], [1.59, 4.695, 6.1], [4.934, 6.453, 4.674], [8.264, 8.035, 3.905], [8.961, 12.704, 8.238], [7.313, 10.317, 10.66], [13.997, 7.915, 5.544], [7.822, 2.716, 10.038], [8.101, 5.037, 6.056], [7.411, 5.799, 12.521], [1.355, 1.083, 9.381], [2.862, 1.252, 2.857], [1.361, 9.318, 7.9], [12.667, 6.708, 10.51], [10.425, 10.445, 1.932], [4.417, 8.778, 11.216], [7.367, 1.849, 12.45], [14.619, 9.34, 12.577], [7.805, 0.786, 6.529], [1.786, 13.133, 6.836], [12.062, 2.605, 1.725], [9.222, 12.947, 13.466], [13.135, 0.266, 10.442], [4.132, 3.328, 11.19]], "Se": [[6.075, 4.551, 10.458], [3.039, 14.499, 8.29], [7.005, 0.906, 4.187], [11.567, 7.232, 12.532], [0.847, 9.742, 5.34], [2.322, 4.641, 1.825], [10.568, 12.575, 0.714], [0.19, 6.53, 7.26], [6.065, 2.434, 7.321], [0.557, 0.333, 11.519], [9.752, 2.507, 2.428], [3.141, 2.025, 5.076], [13.052, 2.293, 3.881], [6.542, 8.073, 10.375], [12.187, 12.768, 10.349], [8.293, 13.936, 10.174], [1.666, 10.852, 12.04], [3.014, 4.382, 13.019], [0.445, 11.775, 8.296], [3.316, 7.5, 3.272], [8.138, 0.266, 14.147], [6.601, 7.894, 5.64], [11.202, 1.335, 11.386], [12.922, 10.645, 13.633]], "Te": [[4.621, 8.666, 13.772], [13.717, 9.069, 10.163], [9.962, 6.199, 4.465], [0.739, 7.31, 13.999], [6.207, 4.497, 3.527], [4.909, 0.97, 11.804], [0.068, 14.056, 0.491], [0.931, 2.515, 1.6], [2.745, 7.175, 10.037], [9.552, 4.741, 10.866], [9.248, 6.049, 0.4], [6.84, 12.92, 6.877], [11.251, 13.507, 7.192], [8.981, 6.409, 8.55], [1.461, 10.126, 1.389], [11.123, 8.033, 1.24], [3.729, 12.004, 5.456], [10.358, 13.968, 4.625], [3.914, 5.789, 6.904], [9.084, 10.533, 4.201], [7.683, 10.831, 13.218], [13.792, 1.294, 8.176], [6.989, 8.159, 1.592], [6.893, 12.339, 2.336], [12.779, 10.878, 2.997], [5.291, 10.107, 2.621], [4.803, 11.324, 10.096], [7.104, 3.755, 14.238], [2.644, 3.321, 9.094], [11.9, 8.877, 6.866], [10.068, 2.964, 6.772], [0.022, 13.867, 5.109], [13.903, 6.678, 3.259], [12.498, 0.679, 14.622], [14.241, 4.646, 10.677], [4.229, 10.081, 7.66], [3.947, 13.035, 13.716], [9.366, 10.283, 9.075], [2.581, 13.321, 2.957], [13.113, 4.677, 0.491], [4.919, 1.468, 1.294], [12.484, 4.649, 6.783]]}}, "run_times": ["melt and quench on a learned NEP in LAMMPS, and an anneal on PET-MAD-S 1.6, 6 runs (100 atoms): 987 to 1,031 s each on 4 vCPUs (AMD EPYC).", "r²SCAN+rVV10 relaxation in VASP, 6 runs (100 atoms): 349 to 2,141 s each on 16 vCPUs (AMD EPYC, Intel Xeon).", "r²SCAN response to a field in VASP, 4 runs (100 atoms): 1,348 to 3,605 s each on 16 vCPUs (AMD EPYC, Intel Xeon).", "r²SCAN+rVV10 force constants in VASP, 4 runs (100 atoms): 563 to 855 s each on 16 vCPUs (AMD EPYC, Intel Xeon).", "r²SCAN+rVV10 elastic constants in VASP, 6 runs (100 atoms): 891 to 2,191 s each on 16 vCPUs (AMD EPYC, Intel Xeon).", "HSE06 levels in VASP, 4 runs (100 atoms): 228 to 300 s each on 16 vCPUs (AMD EPYC).", "r²SCAN optical spectrum in VASP, 4 runs (100 atoms): 337 to 842 s each on 16 vCPUs (AMD EPYC, Intel Xeon)."]}